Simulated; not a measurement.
{"material": "amorphous Zr₅₅Nb₂₅Al₂₀ oxide", "nominal_atomic_percent": {"Al": 6.61, "Nb": 8.26, "O": 66.94, "Zr": 18.18}, "how_its_cells_were_made": "The learned potential PET-MAD-S 1.6 cooled 6 melts of about 99 atoms (starting temperature 3500 to 4300 K) at 78 to 95 K/ps, with its pressure corrected to DFT's, to 45% of their starting temperature, and then to 300 K in a few ps. VASP, in r²SCAN+rVV10 without spin, then relaxed each glass's atoms and volume at 0 K. Springs kept the hot anions from pairing. So fast a quench leaves more disorder than a real glass has, and the composition may really crystallise or unmix.", "cell": "Number 3 of 6. One cell's values scatter about the glass's.", "atoms_in_the_cell": {"Al": 6, "Nb": 8, "O": 65, "Zr": 18}, "structure": {"method": "A learned potential's quench, last relaxed in r²SCAN+rVV10 by our DFT code.", "cubic_cell_side_angstrom": 10.619, "positions_angstrom": {"Al": [[5.2, 5.94, 7.4], [1.83, 6.27, 2.02], [9.98, 1.2, 1.55], [0.69, 1.39, 4.43], [7.49, 6.67, 9.52], [2.23, 7.07, 6.47]], "Nb": [[2.12, 9.67, 2.17], [7.63, 2.31, 5.98], [5.37, 6.32, 1.41], [2.31, 0.03, 7.04], [9.03, 4.08, 8.14], [5.25, 3.37, 9.88], [10.26, 3.97, 3.55], [4.65, 1.98, 5.21]], "O": [[5.73, 1.59, 1.02], [6.3, 3.18, 4.82], [9.48, 5.3, 4.7], [1.71, 5.63, 0.38], [0.42, 7.28, 5.96], [1.01, 3.15, 4.74], [3.43, 2.63, 10.44], [8.88, 6.07, 8.6], [5.35, 9.93, 10.42], [8.49, 1.98, 1.01], [0.64, 1.57, 0.36], [3.33, 7.28, 4.93], [7.19, 3.27, 9.81], [1.42, 6.89, 8.22], [3.97, 10.04, 8.22], [7.54, 8.31, 10.0], [1.36, 7.95, 2.45], [1.59, 0.21, 3.5], [10.21, 1.86, 3.14], [3.28, 2.3, 6.64], [2.55, 5.22, 6.04], [9.2, 0.31, 9.69], [5.79, 8.84, 6.41], [10.32, 4.01, 1.59], [8.93, 2.96, 4.91], [3.76, 6.91, 7.62], [2.2, 3.3, 1.94], [6.12, 9.5, 3.94], [7.54, 4.25, 6.84], [5.84, 5.62, 3.25], [3.49, 0.56, 1.48], [5.5, 5.59, 5.75], [9.82, 3.85, 9.85], [4.72, 4.64, 8.58], [8.72, 2.15, 7.71], [2.25, 9.55, 0.18], [5.91, 1.37, 6.4], [5.87, 8.01, 1.72], [3.56, 6.11, 2.41], [8.25, 0.45, 5.78], [8.63, 8.71, 7.07], [0.32, 9.72, 7.91], [1.97, 0.83, 8.8], [10.45, 4.23, 7.1], [5.1, 4.11, 1.05], [9.42, 9.11, 4.19], [0.86, 5.57, 3.32], [10.39, 10.08, 1.4], [7.49, 10.21, 1.36], [7.89, 7.08, 4.77], [3.59, 0.23, 5.48], [0.85, 0.97, 6.14], [4.92, 1.18, 3.49], [8.19, 4.25, 2.85], [3.83, 3.44, 4.07], [4.31, 6.64, 10.5], [9.22, 7.17, 2.11], [3.77, 9.14, 2.94], [5.33, 1.66, 9.11], [7.1, 10.5, 8.42], [6.3, 6.92, 8.3], [10.23, 8.34, 9.96], [7.11, 5.72, 0.35], [1.96, 4.1, 8.79], [2.4, 8.93, 6.44]], "Zr": [[2.82, 5.92, 9.26], [1.77, 3.6, 6.72], [10.04, 7.22, 4.03], [5.51, 10.19, 2.04], [8.87, 8.66, 0.92], [10.21, 7.64, 7.91], [7.17, 0.89, 10.31], [7.69, 9.05, 5.16], [7.35, 5.1, 4.62], [4.02, 5.47, 4.33], [0.54, 10.26, 9.95], [4.02, 2.56, 2.07], [4.34, 9.03, 5.02], [5.8, 9.0, 8.51], [3.73, 0.56, 9.98], [1.29, 3.49, 0.17], [8.38, 3.98, 0.89], [9.03, 0.03, 7.65]]}}, "density": {"method": "The volume that VASP's r²SCAN+rVV10 gave after the learned potential's quench.", "known_error": "It was 4% from the measured density (root mean square) in 45 oxide glasses and dense films.", "g_per_cm3": 4.98}, "thermal_conductivity": {"method": "Calculated by the harmonic theory of Allen and Feldman, in r²SCAN+rVV10 without spin, by our plane-wave PAW DFT code. That relaxed the cell's atoms again at its volume, to 0.003 eV/Å, and found its force constants by perturbation theory, at 500 eV and Γ. They were interpolated to 4×4×4 wavevectors, with the long-ranged forces of the Born charges. A mode's diffusivity sums its couplings to the others by the heat flux, and we gave that sum's delta function a Gaussian's standard deviation of 1.2 meV, which is four spacings of the lower half of the modes. The modes have Bose–Einstein statistics, and the structure is frozen at every temperature. Anharmonicity, the long free paths of sound waves, any electrons' heat and a film's interfaces are left out.", "known_error": "It usually reads low, and it failed its check on films. For about 55 bulk oxide glasses at room temperature, it gave a median 0.8 of the measured value, and 0.65 to 1.1 for eight in ten. About a quarter of those were measured as diffusivities, which we multiplied by our own heat capacities. For 19 oxide and nitride films the median was 0.8 too, but that range was 0.5 to 1.6, and it predicted the changes between one laboratory's films no better than assuming none. In–Zn and In–Ga–Zn oxides read 0.45 to 0.75, and no oxide of Hf or Zr could be checked. Other temperatures are nearly unchecked, and the cold values can be much lower still, as Si₃N₄'s was at 100 K.", "at_300_k_w_per_m_k": 0.995, "along_x_y_and_z_at_300_k_w_per_m_k": [0.967, 0.955, 1.06], "by_temperature_w_per_m_k": {"100 K": 0.47, "150 K": 0.671, "200 K": 0.817, "250 K": 0.92, "300 K": 0.995, "400 K": 1.09, "500 K": 1.14, "600 K": 1.17}}, "dielectric_response": {"method": "Perturbation theory in r²SCAN+rVV10 by our DFT code, on a shifted 2×2×2 mesh, with the ions' part from the harmonic modes at Γ. One soft mode can dominate that part in a cell.", "known_error": "These weren't themselves checked against measurements. In 356 oxide cells both constants were a median 2% above those of a method in VASP, whose static constant erred by about 25% against measured oxides. That one was 1.6 to 1.8 times too high for five of nine films with much La or Zr, and only 0.4 to 0.6 of the four highest measured constants, those of Nb₂O₅, SrTa₂O₆, LaLuO₃ and a bismuth borate.", "electronic_dielectric_constant": 4.49, "static_dielectric_constant": 20.6, "mean_born_charges_e": {"Al": 3.16, "Nb": 5.8, "O": -2.44, "Zr": 5.19}}, "run_times": ["r²SCAN+rVV10 relaxation, perturbation theory with a field and Allen–Feldman sums in our DFT code (97 atoms): 446 s on 16 vCPUs (AMD EPYC)."]}